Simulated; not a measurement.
{"formula": "Hf2CBi2", "space_group": "R-3m", "property": "optical response and colour of a metal", "method": {"name": "r²SCAN+rVV10", "program": "dft", "known_error": "In our tests on 21 metals, its reflectance near 633 nm missed the measured one by 4 percentage points in the median, but by 19 to 28 in copper, TiN and AuAl₂, and in an earlier test by 38 in VN."}, "notes": ["The spectrum is that of independent particles, without local fields or spin–orbit coupling. The free electrons' damping isn't calculated, but taken as 0.1 eV. The transitions between bands are smeared by 0.1 eV, and their lifetimes, which would smooth peaks and dips, are left out.", "A reflectance is a flat surface's at normal incidence, and the colour is that of its mirror reflection in daylight. They and ε are means over polarisations. The film is free-standing and has that mean ε, and the sunlight is AM1.5G. The sphere is far smaller than the wavelength, and a value for a range is a mean over photon energy.", "Local fields would change ε most for light polarised perpendicular to its layers.", "The lowest plasmon is taken as the first energy at which ε₁ rises through zero with an ε₂ under 2, or under 5 if that zero is sharp. The strongest peak of energy loss can lie far higher. Over 8 eV ε₁ often grazes zero, so the plasmon can be many eV wide, and another zero could have counted. Its energy hasn't been tested against measurement."], "caution": "The crystal's structure or ground state is in some doubt; see the notes after the results.", "values": {"unscreened_plasma_energy_of_free_electrons_eV": 5.78, "least_unscreened_plasma_energy_over_polarisations_eV": 1.61, "polarisation_of_plasmon_and_onset": "across c", "lowest_plasmon_eV": 15.95, "interband_onset_eV": null, "reflectance_percent": {"450 nm": 54, "550 nm": 55, "633 nm": 59, "650 nm": 60}, "permittivity_at_633_nm": {"ε1": -3.7, "ε2": 21}, "interband_ε2": {"0.5 eV": 22, "0.75 eV": 17, "1 eV": 18, "1.25 eV": 14, "1.5 eV": 16, "2 eV": 20, "3 eV": 10, "5 eV": 6.3}, "plasmonic_quality_−ε1/ε2_at_633_nm": 0.17, "colour_CIELAB": {"L*": 79, "a*": 1, "b*": 2, "C*": 2}, "sunlight_absorbed_by_an_opaque_piece_percent": 42, "daylight_through_a_10_nm_film_percent": 24, "width_of_hyperbolic_range_eV": 0.35, "absorption_of_a_small_sphere_in_water_um2_per_um3": {"400 to 700 nm": 14, "700 to 1350 nm": 4.9}, "mean_interband_ε2_from_800_to_2500_nm": 18}, "structure": {"cell": {"a": 3.372, "c": 33.491}, "sites": [["Hf", "6c", 0, 0, 0.3695], ["C", "3a", 0, 0, 0], ["Bi", "6c", 0, 0, 0.2232]], "relaxed_in": "r²SCAN+rVV10", "starting_structure": "a calculated one from the Alexandria database"}, "ground_state": {"method": "r²SCAN+rVV10", "program": "dft", "energy_above_hull_meV_per_atom": 0, "magnetic_order": "none"}, "notes_on_the_results": {"notes": ["The free electrons' plasma energy is 5.78 eV (7.0 across c and 1.6 along c). The plasmon is given for light polarised across c, where the crystal conducts best. That polarisation's ε₁ first rises through zero at 1.49 eV, but with an ε₂ of 20 that is too damped to count as a plasmon. The lowest zero that is sharp, or has little loss, is the plasmon at 15.95 eV.", "Up to 8 eV, the mean ε₂ of the transitions between bands has local peaks of 24 at 0.6 eV, 28 at 1.8 eV and 8.4 at 6.6 eV. For light polarised across c, the ε₂ of the transitions between bands is already over 1 at 0.3 eV, the lowest energy that is looked at, so no onset is given. A clear window, in which it stays under 1 just above the plasmon, is looked for only where the plasmon lies under 5 eV.", "At 633 nm, by axis, ε is −10 + 24i across c and 9.7 + 17i along c. Depending on the polarisation, it reflects 66% across c and 46% along c, a contrast of 20 points.", "The absorption of a small sphere of it in water has no strong, clear peak between 0.5 and 5 eV, but rises to 76 μm² per μm³ by 5 eV. The sphere's plasmon needs ε₁ near −3.5 and a small ε₂.", "From 0.34 eV to 0.69 eV the crystal is hyperbolic: ε₁ is negative for one polarisation and positive for another, and in both larger in size than ε₂. The loss matters least at 0.44 eV, where ε is −202 + 78i across c and 20 + 9.0i along c. Its lower end is set by the positive ε₁, and just beyond it ε is 7.8 + 9.5i along c. Its upper end is set by the positive ε₁, and just beyond it ε is 19 + 19i along c.", "The remaining notes are on the crystal's structure and ground state.", "The crystal's relaxation moved far from the starting structure.", "The crystal's relaxation began in space group C2/m with 5 atoms in the primitive cell, and ended within 0.03 Å of the higher symmetry of space group R-3m."]}, "run_times": {"this_property": ["r²SCAN+rVV10 single point with independent-particle optics (5 atoms, 588 k-points, 147-point k-mesh for the optics, 87 bands, k·p interpolation between the k-points): 80 s on 4 vCPUs (AMD EPYC)."]}}